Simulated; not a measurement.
{"formula": "La4CoNi2", "space_group": "C2/m", "property": "relaxed structure and formation energy", "method": {"name": "r²SCAN", "program": "dft", "known_error": "On magnetic metals in our tests, it missed measured formation enthalpies by 0.08 eV per atom and volumes by 2% on average. Its competing phases and elements may have used any of our builds. Put on one zero, their energies agreed within 0.13 meV per atom in nine of ten, but about one magnetic run in fifty ended in another state."}, "notes": ["The hull is built from a list of measured and predicted phases of these elements, in the same method. Most of those were relaxed by a learned potential and then loosely by DFT, which in a few left the potential's cell as it was.", "In our tests the cohesive energies of 22 transition metals missed by 0.4 eV per atom on average, and a compound carries its elements' errors in proportion.", "The states at the Fermi level are averaged over about 0.1 eV.", "A label such as La1 counts that element's sites, in the structure's order.", "The formation energy is relative to double hcp La, ferromagnetic fcc Co (lower in r²SCAN than its usual form) and ferromagnetic fcc Ni.", "Our list of phases has no other structure of this formula, so none was compared.", "r²SCAN puts the magnetic metals Cr, Fe and Co too low in energy beside many of their compounds, so one that has been made can seem unstable, most of all where that element is among its competing phases. In our tests, the formation energies of CoSb, Co₂P, Zr₂Co, HfCo₂, FeGe, FeSi and Cr₃Si lay about 0.1 to 0.2 eV per atom above measured ones, but those of Pt's alloys with Cr or Fe (CrPt₃, FePt, FePt₃ and Fe₃Pt) lay about as far below."], "caution": "Some of these results are doubtful; see the notes after them.", "structure": {"cell": {"a": 13.931, "b": 4.245, "c": 7.154, "beta": 120.71}, "sites": [["La", "4i", 0.1514, 0, 0.7792], ["La", "4i", 0.404, 0, 0.7139], ["Co", "2a", 0, 0, 0], ["Ni", "4i", 0.2073, 0, 0.2123]], "relaxed_in": "r²SCAN", "before_relaxation": {"source": "a calculated one from the Alexandria database", "space_group": "C2/m", "cell": {"a": 13.743, "b": 4.403, "c": 6.568, "beta": 114.6}, "sites": [["La", "4i", 0.1471, 0, 0.7826], ["La", "4i", 0.403, 0, 0.714], ["Co", "2a", 0, 0, 0], ["Ni", "4i", 0.2173, 0, 0.2536]]}}, "values": {"formation_energy_eV_per_atom": -0.103, "energy_above_hull_meV_per_atom": 83, "cohesive_energy_eV_per_atom": 4.35, "band_gap_eV": 0.0, "states_at_fermi_level_per_eV_per_atom": 0.68, "unenhanced_sommerfeld_coefficient_mJ_per_K2_per_mol_of_atoms": 1.59, "density_g_per_cm3": 6.68, "volume_Å3_per_atom": 25.98, "magnetic_order": "antiferromagnetic", "kind_of_order_is_decided_in_this_method": false, "net_moment_μB_per_formula_unit": 0.0, "dimensions_of_bonding": 3, "is_polar": false, "nearest_neighbours_Å": {"Co–Ni": 2.48, "La–Co": 2.77, "La–Ni": 2.78}, "neighbours": {"La1": "3 Ni (1 at 2.78 and 2 at 2.87 Å), 1 Co at 3.22 Å and 7 La at 3.63 to 3.87 Å", "La2": "2 Co at 2.77 Å, 3 Ni (2 at 2.83 and 1 at 3.22 Å) and 6 La at 3.57 to 3.87 Å", "Co": "2 Ni at 2.48 Å (180° apart) and 6 La (4 at 2.77 and 2 at 3.22 Å)", "Ni": "1 Co at 2.48 Å and 6 La at 2.78 to 3.22 Å"}, "lowest_mixture_of_other_formulas": [{"formula": "LaNi", "space_group": "Cmcm", "share_of_atoms": 0.357, "formation_energy_eV_per_atom": -0.264, "structure_is_from": "the Materials Project"}, {"formula": "La7Ni3", "space_group": "P6_3mc", "share_of_atoms": 0.357, "formation_energy_eV_per_atom": -0.2, "structure_is_from": "the Materials Project"}, {"formula": "LaCo", "space_group": "P6_3/mmc", "share_of_atoms": 0.286, "formation_energy_eV_per_atom": -0.07, "structure_is_from": "our own calculations"}], "energy_above_that_mixture_meV_per_atom": 83}, "notes_on_the_results": {"notes": ["DFT reaches this structure both by itself and after a learned potential has taken the relaxation's first steps. No distortion of lower symmetry was looked for, except any that an order of spins or orbitals brings, so the crystal may be unstable against one.", "The magnetic order is undecided, since the lowest states are too close to rank with confidence. Only some starts reach its moments, and DFT often gives such a metal moments that the real one lacks, so this one's may not be real."]}, "run_times": {"relaxation_and_ground_state": ["The learned potential PET-OMat, first guess at the structure, which DFT may not use (7 atoms): 7 s on 4 vCPUs (AMD EPYC).", "r²SCAN single point, 14 runs (7 atoms): from 11 s (240 k-points, light settings) to 52 s (200 k-points, spin-polarised, light settings) on 4 vCPUs (AMD EPYC), summing to 5.8 min.", "r²SCAN single point, 14 runs: from 15 s (7 atoms, 560 k-points) to 6.0 min (28 atoms, 144 k-points, spin-polarised) on 16 vCPUs, summing to 15 min.", "r²SCAN relaxation, 5 runs (7 atoms): from 9 s (240 k-points, 2 steps) to 57 s (240 k-points, spin-polarised, 9 steps) on 16 vCPUs (AMD EPYC), summing to 2.8 min.", "r²SCAN relaxation (7 atoms, 96 k-points, 2 steps): 14 s on 4 vCPUs (AMD EPYC).", "r²SCAN single point with band energies (28 atoms, 144 k-points, bands at 214 k-points, spin-polarised): 9.6 min on 16 vCPUs (AMD EPYC).", "Together these used 7.8 vCPU-hours."]}}